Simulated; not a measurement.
{"formula": "Y6AuSe5", "space_group": "C2/m", "property": "relaxed structure and formation energy", "method": {"name": "r²SCAN", "program": "our DFT code", "known_error": "On compounds other than oxides and halides in our tests, it missed measured formation enthalpies by 0.06 eV per atom and volumes by 1.6% on average. Its competing phases and elements may have used any of our builds. Put on one zero, their energies agreed within 0.13 meV per atom in nine of ten, but about one magnetic run in fifty ended in another state."}, "notes": ["A learned potential took the relaxation's first steps, and DFT finished it. No distortion of lower symmetry was looked for, except any that an order of spins or orbitals brings, so the crystal may be unstable against one.", "The values with spin–orbit coupling rest on a further run, with no atom moved. All the others leave it out. In our tests on six compounds, our DFT code and VASP differed by 0.01 eV per atom on average in the coupling's effect on the formation energy.", "The hull is built from a list of measured and predicted phases of these elements, in the same method. Most of those were relaxed by a learned potential and then loosely by DFT, which in a few left the potential's cell as it was.", "In our tests the cohesive energies of 22 transition metals missed by 0.4 eV per atom on average, and a compound carries its elements' errors in proportion.", "The states at the Fermi level are averaged over about 0.1 eV.", "A label such as Y1 counts that element's sites, in the structure's order.", "The formation energy is relative to hcp Y (ferromagnetic in r²SCAN, unlike the real metal; the moments lower that metal by about 40 meV per Y atom), fcc Au and trigonal Se.", "Our list of phases has no other structure of this formula, so none was compared."], "structure": {"cell": {"a": 7.132, "b": 12.313, "c": 7.106, "beta": 109.36}, "sites": [["Y", "4i", 0.2434, 0, 0.7545], ["Y", "8j", 0.2435, 0.1627, 0.2431], ["Au", "2a", 0, 0, 0], ["Se", "2d", 0, 0.5, 0.5], ["Se", "4g", 0, 0.3344, 0], ["Se", "4h", 0, 0.1719, 0.5]], "relaxed_in": "r²SCAN", "before_relaxation": {"source": "a calculated one from the Alexandria database", "space_group": "C2/m", "cell": {"a": 7.131, "b": 12.348, "c": 7.122, "beta": 109.49}, "sites": [["Y", "4i", 0.2473, 0, 0.7514], ["Y", "8j", 0.2467, 0.1655, 0.2461], ["Au", "2a", 0, 0, 0], ["Se", "2d", 0, 0.5, 0.5], ["Se", "4g", 0, 0.3346, 0], ["Se", "4h", 0, 0.1702, 0.5]]}}, "values": {"formation_energy_eV_per_atom": -1.874, "energy_above_hull_meV_per_atom": 0, "cohesive_energy_eV_per_atom": 5.27, "band_gap_eV": 0.0, "states_at_fermi_level_per_eV_per_atom": 0.31, "unenhanced_sommerfeld_coefficient_mJ_per_K2_per_mol_of_atoms": 0.73, "density_g_per_cm3": 6.35, "volume_Å3_per_atom": 24.53, "magnetic_order": "none", "formation_energy_with_spin_orbit_eV_per_atom": -1.886, "band_gap_with_spin_orbit_eV": 0.0, "states_at_fermi_level_with_spin_orbit_per_eV_per_atom": 0.29, "dimensions_of_bonding": 3, "is_polar": false, "nearest_neighbours_Å": {"Y–Au": 2.83, "Y–Se": 2.9}, "neighbours": {"Y1": "1 Au at 2.84 Å and 5 Se (2 at 2.90, 2 at 2.95 and 1 at 2.97 Å)", "Y2": "1 Au at 2.83 Å and 5 Se (1 at 2.90, 3 at 2.91 and 1 at 2.93 Å)", "Au": "6 Y (4 at 2.83 and 2 at 2.84 Å) [octahedron]", "Se1": "6 Y (4 at 2.91 and 2 at 2.97 Å)", "Se2": "6 Y (4 at 2.90 and 2 at 2.91 Å)", "Se3": "6 Y (2 at 2.91, 2 at 2.93 and 2 at 2.95 Å)"}, "lowest_mixture_of_other_formulas": [{"formula": "Y5AuSe4", "space_group": "I4/m", "share_of_atoms": 0.833, "formation_energy_eV_per_atom": -1.834, "structure_is_from": "Alexandria"}, {"formula": "YSe", "space_group": "Fm-3m", "share_of_atoms": 0.167, "formation_energy_eV_per_atom": -2.008, "structure_is_from": "the Materials Project"}], "energy_above_that_mixture_meV_per_atom": -11}, "notes_on_the_results": {"notes": ["Through its 5 Se, each Y shares edges with 8 Y, and corners with 9 Y (Y–Se–Y 87 to 180°). That count leaves out Au.", "The relaxed crystal is itself among the listed phases, one from Alexandria.", "No lower state came from starting with parallel spins."]}, "run_times": {"relaxation_and_ground_state": ["The learned potential PET-MAD, first guess at the structure, which DFT may not use (12 atoms): 13 s on 4 vCPUs (AMD EPYC).", "Our DFT code, r²SCAN single point, 2 runs (12 atoms): 16 s (36 k-points, spin-polarised) and 16 s (5×5×5 k-mesh, light settings) on 4 vCPUs (AMD EPYC).", "Our DFT code, r²SCAN single point, 3 runs (12 atoms): from 7 s (5×5×5 k-mesh, spin-polarised, light settings) to 14 s (288 k-points) on 16 vCPUs (AMD EPYC), summing to 35 s.", "Our DFT code, r²SCAN relaxation (12 atoms, 135 k-points, 5 steps): 15 s on 16 vCPUs (AMD EPYC).", "Our DFT code, r²SCAN single point with band energies (12 atoms, 180 k-points, bands at 260 k-points): 26 s on 16 vCPUs (AMD EPYC).", "Our DFT code, r²SCAN single point with density of states (12 atoms, 4×4×4 k-mesh, 8×8×8 k-mesh for the density of states): 17 s on 16 vCPUs (AMD EPYC).", "Our DFT code, r²SCAN+SOC single point with density of states (12 atoms, 4×4×4 k-mesh, 8×8×8 k-mesh for the density of states): 48 s on 16 vCPUs (AMD EPYC).", "Together these used 41 vCPU-minutes."]}}